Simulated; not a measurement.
{"material": "amorphous Bi₇₀Nb₃₀ oxide", "family": "optical oxide films and glasses", "design": {"base": "Bi", "second": "Nb", "second_percent": 30, "third": null, "third_percent": 0, "fourth": null, "fourth_percent": 0}, "nominal_atomic_percent": {"Bi": 25.0, "Nb": 10.71, "O": 64.29}, "method": "One cell of this glass, which learned potentials quenched from the melt and DFT then relaxed. One cell's values scatter about the glass's. Springs kept the hot anions from pairing. So fast a quench leaves more disorder than a real glass has, and the composition may really crystallise or unmix. VASP then calculated the cells in r²SCAN+rVV10 at one k-point, without spin. A cell counts as relaxed if no force is over 0.15 eV/Å. A learned potential proposes how the ions follow a strain or a field, and directions in which it slides are pinned. That can leave one cell's modulus a fifth too high. The moduli are Voigt's averages, an upper bound. Neighbours are counted within 1.32 times the cation's usual distance to its three nearest anions, and their means are over the cations. The mean bond length averages each kind of bond's median. The formation energy is from the elements' crystals and molecules, whose runs had their own cutoff and k-meshes, with no correction. The electrons' responses are plain r²SCAN's. The spectrum is of independent electrons on a finer mesh, with the empty bands raised by HSE06's shift. Tauc's line is fitted where α is 30,000 to 200,000 per cm, and no gap is given where it ends well below the cells' lowest transitions. The index is at 633 nm, from ε∞ in a finite field, with that spectrum's dispersion.", "check_against_measurements": {"summary": "Against measurements on dense films and bulk glasses of oxides and oxynitrides, this method's mean error, and its root-mean-square error in a change, were: density 1% low and 5% (45 cases); Young's modulus 18% low and 21% (29 cases); index 1% high and 3% (34 cases); dielectric constant κ 3% low and 37% (76 cases); Tauc gap 13% low and 23% (31 cases, and 1 with no value). Over amorphous materials of all sorts, they were 1% high and 2% for 50 bond lengths, and 1% high and 13% for 53 coordination numbers. No formation energy or thermal conductivity was compared.", "properties": {"density": {"bar": "met", "least_change_taken_as_resolved": "12%"}, "Young's modulus": {"bar": "missed, with an error in a change of 21% (23% among films), against a bar of 11% and 64% for predicting no change", "least_change_taken_as_resolved": "26%"}, "refractive index": {"bar": "missed, with an error in a change of 4.1% among films, against a bar of 3.5% and 19% for predicting no change", "least_change_taken_as_resolved": "7%"}, "dielectric constant κ": {"bar": "missed, with an error in a change of 37% (45% among films), against a bar of 15% and 90% for predicting no change", "least_change_taken_as_resolved": "57%"}, "Tauc gap": {"bar": "missed, with an error in a change of 23%, against a bar of 9% and 39% for predicting no change", "least_change_taken_as_resolved": "26%"}, "mean bond length": {"bar": "missed, with an error in a change of 2.7% among films, against a bar of 2% and 22% for predicting no change", "least_change_taken_as_resolved": "4%"}, "mean coordination number": {"bar": "missed, with an error in a change of 13% (15% among films), against a bar of 10% and 69% for predicting no change", "least_change_taken_as_resolved": "17%"}}}, "atoms_in_the_cell": {"Bi": 25, "Nb": 11, "O": 65}, "density_g_per_cm3": 7.347, "youngs_modulus_gpa": 56.408, "mean_coordination": 5.444, "mean_bond_length_angstrom": 2.189, "formation_energy_ev_per_atom": -1.921, "bulk_modulus_gpa": 42.66, "shear_modulus_gpa": 22.041, "failures": [], "structure_from_the_learned_potential": {"cubic_cell_side_angstrom": 12.067, "positions_angstrom": {"Bi": [[7.992, 3.332, 4.343], [10.327, 11.831, 11.721], [10.845, 4.808, 6.002], [1.531, 6.831, 8.364], [9.921, 0.333, 8.063], [10.774, 8.887, 7.121], [1.324, 10.729, 1.104], [3.037, 6.519, 1.632], [6.557, 2.005, 7.302], [11.484, 1.304, 3.215], [3.64, 0.318, 10.875], [4.973, 6.861, 7.282], [4.291, 8.676, 10.769], [10.366, 9.878, 3.74], [5.375, 3.305, 2.277], [0.533, 2.626, 9.164], [6.541, 8.14, 1.739], [5.911, 5.011, 11.321], [3.969, 11.71, 7.242], [1.993, 2.768, 0.455], [6.795, 10.67, 5.458], [8.947, 3.837, 1.099], [9.237, 7.943, 11.629], [6.964, 10.432, 8.896], [7.145, 1.283, 11.053]], "Nb": [[0.827, 7.631, 4.501], [8.181, 6.987, 8.221], [8.537, 7.204, 5.271], [3.771, 3.673, 8.827], [8.974, 3.813, 9.843], [0.662, 10.724, 9.313], [4.585, 10.803, 2.042], [7.28, 12.039, 2.368], [11.918, 5.48, 11.485], [0.374, 4.718, 2.683], [1.127, 10.779, 5.521]], "O": [[8.595, 0.419, 1.144], [10.751, 10.526, 8.627], [11.608, 11.756, 1.796], [6.394, 7.616, 8.632], [5.524, 0.329, 1.321], [8.751, 0.13, 9.903], [2.564, 11.119, 9.585], [5.816, 0.065, 9.494], [9.769, 6.433, 7.138], [9.647, 9.911, 0.001], [2.101, 4.596, 3.136], [7.965, 11.447, 7.317], [6.918, 4.533, 3.035], [10.354, 8.04, 4.834], [8.261, 5.206, 11.8], [2.246, 4.485, 8.189], [4.15, 3.797, 10.664], [11.812, 0.66, 9.433], [10.61, 4.789, 10.253], [2.539, 7.437, 4.248], [0.19, 10.65, 11.124], [0.286, 6.207, 5.731], [11.432, 3.85, 4.04], [10.822, 10.61, 5.669], [7.104, 3.004, 9.79], [5.679, 0.395, 6.092], [2.978, 10.804, 5.531], [8.049, 5.344, 9.076], [9.19, 2.603, 11.401], [7.207, 6.44, 6.425], [5.605, 11.22, 3.604], [6.422, 3.232, 0.454], [0.461, 9.526, 3.699], [0.832, 8.927, 8.985], [2.987, 7.584, 11.887], [5.025, 4.988, 8.253], [6.464, 3.358, 5.696], [11.196, 7.172, 11.759], [9.109, 8.035, 9.505], [1.361, 5.165, 0.756], [10.956, 4.697, 1.109], [3.938, 10.537, 0.053], [9.623, 2.885, 8.442], [0.451, 3.235, 11.19], [4.768, 5.297, 1.172], [5.34, 10.08, 7.468], [0.58, 2.591, 2.023], [0.715, 0.285, 4.477], [1.098, 5.976, 10.217], [6.024, 7.865, 11.728], [1.895, 0.552, 0.153], [0.895, 8.861, 6.111], [3.49, 7.383, 8.796], [6.969, 1.819, 3.023], [9.226, 5.458, 4.692], [2.498, 2.046, 9.525], [0.965, 11.359, 7.273], [4.54, 2.254, 7.776], [8.265, 11.551, 3.95], [8.518, 8.616, 6.783], [7.627, 8.153, 4.031], [2.912, 11.313, 2.541], [0.149, 6.608, 2.956], [4.611, 8.843, 2.186], [6.934, 10.208, 1.584]]}}, "structure_relaxed_by_dft": {"cubic_cell_side_angstrom": 11.809, "positions_angstrom": {"Bi": [[7.794, 2.885, 4.526], [10.102, 0.302, 11.239], [10.73, 4.621, 6.0], [1.487, 6.827, 8.163], [10.176, 0.286, 6.897], [10.535, 8.576, 6.935], [1.183, 10.458, 1.057], [2.971, 6.431, 1.489], [6.353, 1.55, 7.478], [11.007, 1.419, 3.036], [3.73, 0.129, 10.586], [4.811, 6.806, 6.887], [4.723, 8.541, 10.318], [10.041, 9.732, 3.401], [5.192, 3.32, 2.477], [0.467, 2.64, 8.903], [6.532, 7.711, 1.867], [5.614, 5.186, 11.132], [3.961, 10.502, 7.273], [2.05, 2.632, 0.218], [6.826, 10.185, 5.462], [8.639, 4.137, 1.327], [8.92, 8.136, 11.513], [7.966, 10.489, 9.035], [6.88, 1.597, 11.166]], "Nb": [[0.891, 7.486, 4.394], [7.88, 6.902, 8.176], [8.371, 6.862, 5.22], [3.659, 3.595, 8.802], [8.696, 3.643, 9.353], [0.473, 10.562, 9.159], [4.434, 10.486, 1.989], [7.288, 11.618, 2.329], [11.614, 5.31, 11.09], [0.479, 4.583, 2.529], [1.03, 10.629, 5.265]], "O": [[8.241, 0.66, 0.905], [10.113, 10.429, 8.266], [11.148, 11.364, 1.876], [6.09, 7.423, 8.591], [5.565, 11.806, 1.084], [8.462, 0.717, 9.716], [2.288, 10.829, 9.443], [5.213, 10.965, 9.216], [9.522, 6.275, 7.075], [8.975, 10.295, 10.982], [2.293, 4.668, 2.891], [8.08, 11.594, 6.879], [6.782, 4.348, 3.38], [10.029, 7.806, 4.741], [7.94, 5.912, 0.563], [2.038, 4.23, 8.088], [4.06, 3.737, 10.698], [11.382, 0.608, 9.226], [10.498, 4.478, 9.663], [2.615, 7.293, 4.134], [11.685, 10.384, 10.935], [0.355, 6.133, 5.693], [11.354, 3.79, 4.008], [10.459, 10.372, 5.467], [6.83, 3.133, 9.499], [5.469, 11.685, 6.311], [2.805, 10.715, 5.272], [8.006, 5.432, 9.314], [8.797, 2.913, 11.231], [6.997, 6.175, 6.48], [5.713, 10.814, 3.438], [6.394, 3.345, 0.685], [0.482, 9.394, 3.61], [0.462, 8.725, 8.756], [3.993, 6.767, 11.3], [4.719, 5.032, 8.311], [6.224, 2.853, 5.829], [10.738, 6.901, 11.178], [8.774, 8.118, 9.354], [1.383, 5.027, 0.618], [10.786, 4.718, 1.092], [3.74, 10.12, 0.055], [9.094, 2.884, 7.747], [0.279, 3.132, 10.96], [4.813, 5.308, 1.485], [5.265, 9.002, 6.435], [0.615, 2.561, 1.947], [0.401, 0.467, 4.461], [1.23, 5.991, 10.082], [6.584, 8.197, 11.442], [1.762, 0.436, 0.124], [0.901, 8.718, 5.99], [3.366, 7.8, 8.28], [6.745, 1.619, 3.088], [9.049, 5.134, 4.702], [2.34, 2.06, 9.732], [0.646, 11.146, 7.1], [4.307, 2.067, 7.948], [8.689, 11.577, 3.634], [8.224, 8.434, 6.697], [7.25, 7.747, 4.088], [2.813, 11.081, 2.518], [0.189, 6.486, 2.879], [4.565, 8.579, 2.077], [7.592, 9.716, 1.901]]}}, "run_times": ["melt and quench on the learned potential PET-MAD-S 1.6 (with VASP's single points, to correct its pressure), 6 runs (100 to 101 atoms): 8,024 to 9,181 s each on 4 vCPUs (AMD EPYC).", "r²SCAN+rVV10 relaxation in VASP, 6 runs (100 to 101 atoms): 1,148 to 9,432 s each on 16 vCPUs (AMD EPYC, Intel Xeon).", "r²SCAN response to a field in VASP, 3 runs (100 to 101 atoms): 2,927 to 7,097 s each on 16 vCPUs (AMD EPYC, Intel Xeon).", "r²SCAN response to a field in VASP (again, by damped steps, as the Born charges had missed their sum rule), with no result, 2 runs: 5,953 to 18,225 s each on 16 vCPUs (AMD EPYC).", "r²SCAN+rVV10 elastic constants in VASP, 6 runs (100 to 101 atoms): 885 to 7,539 s each on 16 vCPUs (AMD EPYC, Intel Xeon).", "HSE06 levels in VASP, 4 runs (100 to 101 atoms): 369 to 452 s each on 16 vCPUs (AMD EPYC, Intel Xeon).", "r²SCAN optical spectrum in VASP, 4 runs (100 to 101 atoms): 704 to 1,258 s each on 16 vCPUs (AMD EPYC, Intel Xeon).", "r²SCAN response to a field in VASP, with no result: 16,131 s on 16 vCPUs (AMD EPYC).", "r²SCAN+rVV10 force constants in VASP, 2 runs (100 to 101 atoms): 725 to 1,363 s each on 16 vCPUs (AMD EPYC).", "r²SCAN response to a field in VASP (again, by damped steps, as the Born charges had missed their sum rule) (100 atoms): 5,647 s on 16 vCPUs (AMD EPYC)."]}